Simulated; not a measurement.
{"formula": "Sr2AlGeP", "space_group": "P2_1/m", "property": "band gap under pressure", "method": {"name": "r²SCAN+rVV10, from cells of slightly less and more volume with the shape and atoms relaxed, at 0 K", "program": "dft", "known_error": "In our tests of r²SCAN on nine mostly stiff crystals without moments, the gap's dE/d ln V was on average 1.0 eV from the measured one and its dE/dP 7 meV per GPa, though a soft crystal's error per GPa can be many times that."}, "caution": "Some of these results are doubtful; see the notes after them.", "structure": {"cell": {"a": 7.521, "b": 4.246, "c": 9.296, "beta": 107.16}, "sites": [["Sr", "2e", 0.176, 0.25, 0.4004], ["Sr", "2e", 0.2295, 0.25, 0.9625], ["Al", "2e", 0.5078, 0.25, 0.7311], ["Ge", "2e", 0.6812, 0.25, 0.3031], ["P", "2e", 0.8235, 0.25, 0.8238]], "relaxed_in": "r²SCAN+rVV10", "starting_structure": "a calculated one from the Alexandria database"}, "values": {"gap_slope_with_pressure_meV_per_GPa": -16.0, "gap_slope_with_log_volume_eV": 0.61, "least_direct_gap_slope_with_log_volume_eV": 1.75, "hydrostatic_bulk_modulus_GPa": 37.9}, "ground_state": {"method": "r²SCAN+rVV10", "program": "dft", "energy_above_hull_meV_per_atom": 47, "band_gap_eV": 0.41, "magnetic_order": "none"}, "notes_on_the_results": {"notes": ["With 2% less and more volume (steps of 0.02 in ln V), and the shape and atoms relaxed, the pressure changes by +0.78 and −0.74 GPa, which is a bulk modulus of 37.9 GPa. Each 1% of volume changes a by 0.35%, b by 0.20% and c by 0.50%, and the angles too.", "The r²SCAN+rVV10 gap changes by −12 meV when squeezed and by +12 meV when stretched, so dE/d ln V is 0.61 eV and dE/dP is −16.0 meV per GPa.", "The least direct gap changes by −36 meV when squeezed and by +34 meV when stretched, so its dE/d ln V is 1.75 eV and its dE/dP is −46.2 meV per GPa.", "A slope of under 1 eV in the volume is within the method's error, so even its sign is unsure.", "The remaining notes are on the crystal's structure and ground state.", "In r²SCAN+rVV10, a gap as narrow as this crystal's is often half the real one, or less."]}, "run_times": {"this_property": ["r²SCAN+rVV10 relaxation in a fixed cell, 9 runs (10 atoms, 144 k-points): from 11 s (3 steps) to 19 s (4 steps) on 16 vCPUs (AMD EPYC), summing to 2.3 min.", "r²SCAN+rVV10 single point with band energies, 3 runs (10 atoms): from 6 s (80 k-points, bands at 49 k-points) to 10 s (84 k-points, bands at 63 k-points) on 16 vCPUs (AMD EPYC), summing to 25 s.", "Together these used 43 vCPU-minutes."]}}